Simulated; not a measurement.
{"formula": "AgZnInTe3", "space_group": "Cm", "property": "Seebeck coefficient against doping and temperature", "of": {"carriers": "electrons"}, "method": {"name": "Boltzmann equation at a constant relaxation time, on r²SCAN's bands with spin–orbit coupling and without rVV10", "program": "The DFT code and BoltzTraP2 26.3.1", "known_error": "In our tests on 18 doped crystals with gaps under 1 eV in r²SCAN, it missed 76 measured coefficients by 24 μV/K in the median, and nine in ten by under 100."}, "notes": ["BoltzTraP2 interpolated the bands from 474 k-points that symmetry leaves distinct, and misses further points near the edges by about 1 meV.", "The undoped values hang on the gap, and the coefficient above all on the assumption that electrons and holes have the same relaxation time. At 300 and 600 K they hold only for a perfect crystal, since a real one's defects can outnumber so few carriers. At 300 K the coefficient can be tens of μV/K off, since the sums count no state over 18 kT from the Fermi level.", "Each mass is that of one parabolic band with as many electrons and the same conductivity or Seebeck coefficient. Those are of the electrons alone, and count the undoped crystal's own among them.", "The values without an axis are for grains of all orientations side by side. In so low a symmetry the axes are the conductivity's principal ones, which are found anew at each doping and temperature.", "While one sign of carrier conducts, the coefficient depends on how the relaxation time changes with energy, and not on its length. The second set of values has scattering in proportion to the density of states, which in doped crystals missed measurements by more, nearly always falling short, and sometimes had the wrong sign.", "Doping only moves the Fermi level in the static crystal's bands, which is crude at 10²¹ per cm³. Phonon drag and polarons are left out, and whether the crystal can be so doped or so heated isn't calculated.", "The remaining notes are on the crystal's structure and ground state.", "r²SCAN+rVV10 puts Cu's and Ag's filled d levels too high, so such a compound's gap is typically 0.6 to 1.1 eV too narrow, and can close.", "With spin–orbit coupling a gap in r²SCAN+rVV10 is usually too narrow, so it needn't be nearer the real one than the gap without."], "caution": "Some of these results are doubtful; see the notes after them.", "values": {"net_doping_per_cm3": [1e+18, 1e+19, 1e+20, 1e+21], "seebeck_coefficient_microvolt_per_K": {"300 K": [-180, -60, -52, null], "600 K": [-275, -126, -96, null], "900 K": [-256, -202, -138, null]}, "seebeck_coefficient_with_scattering_by_density_of_states_microvolt_per_K": {"300 K": [-124, -19, 24, null], "600 K": [-203, -48, 41, null], "900 K": [-228, -89, 28, null]}, "seebeck_coefficient_by_axis_microvolt_per_K": {"best conducting": {"300 K": [-179, -60, -63, null], "600 K": [-275, -131, -114, null], "900 K": [-198, -217, -160, null]}, "second": {"300 K": [-180, -60, -50, null], "600 K": [-277, -126, -91, null], "900 K": [-286, -200, -128, null]}, "third": {"300 K": [-180, -59, -37, null], "600 K": [-274, -120, -71, null], "900 K": [-308, -186, -109, null]}}, "conductivity_over_relaxation_time_1e18_per_ohm_m_s": {"300 K": [0.3, 2.3, 12, null], "600 K": [0.26, 2.1, 11, null], "900 K": [0.32, 1.7, 10, null]}, "conductivity_over_relaxation_time_by_axis_1e18_per_ohm_m_s": {"best conducting": {"300 K": [0.33, 2.5, 15, null], "600 K": [0.28, 2.3, 14, null], "900 K": [0.39, 2.0, 14, null]}, "second": {"300 K": [0.3, 2.3, 12, null], "600 K": [0.26, 2.1, 11, null], "900 K": [0.31, 1.7, 10, null]}, "third": {"300 K": [0.28, 2.1, 8.7, null], "600 K": [0.23, 1.8, 8.1, null], "900 K": [0.26, 1.5, 7.2, null]}}, "undoped_seebeck_coefficient_microvolt_per_K": {"300 K": -465, "600 K": -253, "900 K": -176}, "undoped_seebeck_coefficient_with_scattering_by_density_of_states_microvolt_per_K": {"300 K": -799, "600 K": -404, "900 K": -266}, "undoped_seebeck_coefficient_by_axis_microvolt_per_K": {"best conducting": {"300 K": -155, "600 K": -79, "900 K": -48}, "second": {"300 K": -644, "600 K": -342, "900 K": -245}, "third": {"300 K": -816, "600 K": -454, "900 K": -332}}, "undoped_conductivity_over_relaxation_time_1e18_per_ohm_m_s": {"300 K": 7.6e-05, "600 K": 0.025, "900 K": 0.22}, "undoped_conductivity_over_relaxation_time_by_axis_1e18_per_ohm_m_s": {"best conducting": {"300 K": 0.0001, "600 K": 0.034, "900 K": 0.3}, "second": {"300 K": 6.7e-05, "600 K": 0.023, "900 K": 0.2}, "third": {"300 K": 5.7e-05, "600 K": 0.019, "900 K": 0.16}}, "undoped_carriers_of_each_sign_per_cm3": {"300 K": 190000000000000.0, "600 K": 7.8e+16, "900 K": 8.7e+17}, "fermi_level_above_the_conduction_band_bottom_eV": {"300 K": [0.03, 0.17, 0.43, null], "600 K": [-0.03, 0.15, 0.4, null], "900 K": [-0.08, 0.09, 0.36, null]}, "conductivity_mass_in_electron_masses": {"300 K": [0.093, 0.12, 0.24, null], "600 K": [0.11, 0.14, 0.25, null], "900 K": [0.14, 0.16, 0.27, null]}, "seebeck_mass_in_electron_masses": {"300 K": [0.08, 0.094, 0.38, null], "600 K": [0.091, 0.11, 0.37, null], "900 K": [0.13, 0.15, 0.39, null]}, "highest_power_factor_over_relaxation_time_1e10_W_per_m_K2_s": {"300 K": 4.0, "600 K": 14, "900 K": 28}, "doping_at_that_power_factor_per_cm3": {"300 K": 2e+20, "600 K": 2e+20, "900 K": 3e+20}, "seebeck_coefficient_at_that_power_factor_microvolt_per_K": {"300 K": -46, "600 K": -84, "900 K": -112}, "with_a_coefficient_of_at_least_100_microvolt_per_K": {"highest_power_factor_over_relaxation_time_1e10_W_per_m_K2_s": {"300 K": 1.0, "600 K": 4.2}, "doping_at_that_power_factor_per_cm3": {"300 K": 2e+18, "600 K": 3e+19}, "seebeck_coefficient_at_that_power_factor_microvolt_per_K": {"300 K": -136, "600 K": -100}}, "gap_of_these_bands_eV": 0.48}, "structure": {"cell": {"a": 14.823, "b": 4.45, "c": 6.367, "beta": 115.52}, "sites": [["Ag", "2a", 0, 0, 0], ["Zn", "2a", 0.3389, 0, 0.3382], ["In", "2a", 0.6688, 0, 0.6552], ["Te", "2a", 0.1746, 0, 0.9364], ["Te", "2a", 0.4945, 0, 0.2489], ["Te", "2a", 0.8377, 0, 0.5656]], "relaxed_in": "r²SCAN+rVV10", "starting_structure": "a calculated one, made by putting other elements into a structure from the Materials Project or the Crystallography Open Database and relaxing it with the learned potential PET-OMat"}, "ground_state": {"method": "r²SCAN+rVV10", "program": "dft", "energy_above_hull_meV_per_atom": 14, "magnetic_order": "none"}, "notes_on_the_results": {"notes": ["The undoped crystal's own electrons and holes change the coefficient by 10 μV/K or more up to 10¹⁸ per cm³ at 900 K, and the second set's often at heavier doping and lower temperature too. Those values hang on the gap, and on giving electrons and holes the same relaxation time. r²SCAN usually makes a gap too narrow. HSE06 gives these bands a gap of 0.87 eV.", "The bands have a gap of 0.48 eV, against a gap of 0.59 eV without spin–orbit coupling.", "Within 0.3 eV of their bottom, the conduction bands have minima at Γ (one valley).", "A null Seebeck coefficient at one doping is where the Fermi level would lie over 0.5 eV beyond the gap, which wasn't calculated.", "The highest power factor is sought among the dopings of 10¹⁷ to 10²¹ per cm³ that give the coefficient the carriers' own sign, and leave the Fermi level within 0.5 eV of the gap. At 300, 600 and 900 K it is still rising at one of those limits. At 300 and 600 K its coefficient is under 100 μV/K in size, so the carriers' own conduction of heat would leave a poor thermoelectric."]}, "run_times": {"this_property": ["r²SCAN single point, 2 runs (6 atoms): 9 s (48 k-points) and 20 s (192 k-points) on 4 vCPUs (AMD EPYC).", "r²SCAN single point with band energies (6 atoms, 135 k-points, bands at 164 k-points): 15 s on 16 vCPUs (AMD EPYC).", "r²SCAN single point with band energies (6 atoms, 135 k-points, bands at 16 k-points): 21 s on 4 vCPUs (AMD EPYC).", "r²SCAN+SOC single point with band energies, 4 runs (6 atoms, 120 k-points): from 27 s (bands at 60 k-points) to 53 s (bands at 192 k-points) on 16 vCPUs (AMD EPYC), summing to 2.9 min.", "BoltzTraP2, band interpolation and Boltzmann transport (6 atoms, 8 bands, 474 irreducible k-points): 17 s on 4 vCPUs (Intel Xeon).", "BoltzTraP2, band interpolation and search for valleys (6 atoms, 8 bands, 474 irreducible k-points): 15 s on 4 vCPUs (Intel Xeon).", "Together these used 56 vCPU-minutes."]}}